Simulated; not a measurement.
{"formula": "Pb6LaO7Cl", "space_group": "C2/m", "property": "band gap", "method": {"name": "HSE06, without phonons or spin–orbit coupling, but for the values that name the coupling", "program": "dft", "known_error": "In our tests on 150 semiconductors to which it gave 1 to 4 eV, HSE06 missed the measured gap by 0.3 eV on average, and was up to about 1 eV too narrow in ionic ones."}, "notes": ["HSE06's band edges were sought on its k-mesh, at points where the ground state's bands lie at or near their edges, and where its own levels pointed to a narrower gap. So a place that symmetry doesn't fix is usually taken from those bands, and is only rough.", "The change that spin–orbit coupling makes to the gap is from HSE06 made self-consistent with it.", "In our tests on five halides of Tl or Pb, HSE06's gap with the coupling was 0.4 to 1.0 eV narrower than the measured one.", "Coordinates of k are in the reciprocal axes of the conventional cell."], "values": {"band_gap_eV": 2.97, "gap_type": "indirect", "valence_top_at": "near k = (1.04, 0, −0.26)", "conduction_bottom_at": "Γ", "least_direct_gap_eV": 3.12, "least_direct_gap_at": "near k = (1.17, 0, −0.33)", "band_gap_with_spin_orbit_eV": 2.88, "least_direct_gap_with_spin_orbit_eV": 3.05}, "structure": {"cell": {"a": 18.389, "b": 8.098, "c": 9.378, "beta": 118.43}, "sites": [["Pb", "4i", 0.0487, 0, 0.8219], ["Pb", "4i", 0.2013, 0, 0.2811], ["Pb", "4i", 0.3443, 0, 0.78], ["Pb", "4i", 0.4426, 0, 0.2402], ["Pb", "8j", 0.1275, 0.236, 0.5466], ["La", "4e", 0.25, 0.25, 0], ["O", "4i", 0.1774, 0, 0.0314], ["O", "4i", 0.3326, 0, 0.0062], ["O", "4i", 0.3479, 0, 0.3746], ["O", "8j", 0.1048, 0.2206, 0.7538], ["O", "8j", 0.2427, 0.2821, 0.27], ["Cl", "4g", 0, 0.274, 0]], "relaxed_in": "r²SCAN+rVV10", "starting_structure": "a measured one from the Crystallography Open Database"}, "ground_state": {"method": "r²SCAN+rVV10", "program": "dft", "energy_above_hull_meV_per_atom": 3, "band_gap_eV": 2.44, "band_gap_with_spin_orbit_eV": 2.34, "magnetic_order": "none"}, "run_times": {"this_property": ["HSE06 single point with band energies (30 atoms, 16 k-points, bands at 5 k-points): 30 s on 32 vCPUs (AMD EPYC).", "HSE06 single point with band energies (30 atoms, 9 k-points, bands at 2 k-points): 26 s on 16 vCPUs (AMD EPYC).", "HSE06+SOC single point with band energies (30 atoms, 9 k-points, bands at 2 k-points): 1.7 min on 32 vCPUs (AMD EPYC).", "Together these used 78 vCPU-minutes."]}}